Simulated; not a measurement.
{"formula": "CrUMoO6", "space_group": "P-31c", "property": "refractive index and optical absorption", "method": {"name": "r²SCAN+U by independent particles, moved to HSE06's gap, without excitons, local fields, phonons or spin–orbit coupling", "program": "dft", "known_error": "We have no test on magnets, and in our tests on 54 other crystals with direct gaps over 1.2 eV, it missed the refractive index measured below the gap by 3% on average."}, "notes": ["In a magnet one shift for all transitions is crude, and those within an ion's own shell, which colour many such crystals, are missing. With uranium, spin–orbit coupling could lower the edge by anything from almost nothing to about 1.2 eV, and no value from this spectrum is corrected for that. If p, d or f levels of uranium form a band edge, spin–orbit coupling mixes them, which can brighten a weak or forbidden transition, though not one that parity forbids. r²SCAN+U misplaces the f levels of uranium, so the transitions from or to them are unreliable.", "Spin–orbit coupling, which is left out, may change the gap and this spectrum.", "The onsets share the error of HSE06's gap. In our tests on 44 magnetic insulators of 3d metals, HSE06 missed the measured gap, mostly an edge of absorption, by 0.7 eV on average, and was usually too wide.", "Coordinates of k are in the reciprocal axes of the conventional cell.", "The remaining notes are on the crystal's structure and ground state.", "The gap in r²SCAN+U may be too narrow, but a U on Mo or W can also open a gap in a crystal that is really a metal.", "r²SCAN+U can choose the wrong magnetic order, or give one to a crystal that really has none."], "caution": "Some of these results are doubtful; see the notes after them.", "structure": {"cell": {"a": 5.271, "c": 8.968}, "sites": [["Cr", "2c", "1/3", "2/3", 0.25], ["U", "2d", "2/3", "1/3", 0.25], ["Mo", "2b", 0, 0, 0], ["O", "12i", 0.0146, 0.3472, 0.1313]], "relaxed_in": "r²SCAN+U (U = 1 eV on Cr, 1 eV on uranium and 2.7 eV on Mo)", "starting_structure": "a calculated one from the Alexandria database"}, "values": {"refractive_index_at_long_wavelengths": 2.49, "electronic_permittivity": 6.21, "refractive_index_at_589_nm": 2.91, "refractive_index_at_589_nm_by_polarisation": {"across c": 2.99, "along c": 2.73}, "birefringence_at_long_wavelengths": 0.199, "birefringence_at_589_nm": 0.264, "abbe_number": null, "onset_of_direct_absorption_at_1_per_μm_eV": 1.87, "onset_above_band_gap_eV": 0.17, "onset_of_direct_absorption_at_10_per_μm_eV": 2.23, "direct_absorption_at_589_nm_per_μm": 1.4, "efficiency_of_an_ideal_solar_cell_0.5_μm_thick_by_direct_absorption_percent": 22.1}, "ground_state": {"method": "r²SCAN+U", "program": "dft", "energy_above_hull_meV_per_atom": 133, "magnetic_order": "ferromagnetic"}, "notes_on_the_results": {"notes": ["Every transition is moved up by 0.54 eV, which makes the least direct gap 1.76 eV, as in HSE06. The band gap in HSE06 is 1.70 eV, and without phonons nothing is absorbed between the two.", "The transition across r²SCAN+U's least direct gap, at a point near k = (0.34, 0.32, 0.47), is forbidden or nearly so: its Kane energy 2|p|²/m is under 0.01 eV. The first transition at that point whose mean Kane energy is 1 eV or more lies 2.40 eV higher.", "The polarisations' onsets lie close together: their spread, from where one reaches 1 per μm to where all do, is 0.01 eV.", "Up to 9 eV, the mean ε₂, smoothed by 0.1 eV, has peaks of 4.1 at 2.5 eV, 5.6 at 4.3 eV, 5.7 at 6.2 eV and 5.7 at 7.3 eV.", "Light of 589 nm lies above the direct gap, so the index there is the real part of a complex one, which we haven't tested and which can change fast with the wavelength. The mean index doesn't rise from 656 nm to 486, where it is 2.81 and 2.44, so it has no Abbe number.", "Sunlight (AM1.5G) offers 22.4 mA/cm² above the band gap of 1.70 eV, of which a film 500 nm thick on a mirror, with no reflection at its front, absorbs 17.2 by direct transitions. With only the radiative loss of a perfect absorber with that gap, a film's efficiency would be 22.1%.", "HSE06 can hold up moments and open a false gap in a compound of a 4d or 5d metal that is really a metal, as many ruthenates and molybdates are."]}, "run_times": {"this_property": ["HSE06 single point with band energies, 2 runs (18 atoms, 48 k-points, bands at 3 k-points, spin-polarised): 3.0 to 3.5 min each on 16 vCPUs (Intel Xeon).", "PBEsol+U single point (18 atoms, 18 k-points, spin-polarised): 11 s on 4 vCPUs (Intel Xeon).", "HSE06 single point (18 atoms, 48 k-points, spin-polarised): 99 s on 16 vCPUs (Intel Xeon).", "r²SCAN+U single point with independent-particle optics, 2 runs (18 atoms, 192 k-points, spin-polarised): 36 s (1 k-point for the optics, 67 empty bands) and 12 min (94 empty bands, k·p interpolation between the k-points) on 16 vCPUs (Intel Xeon).", "Together these used 5.4 vCPU-hours."]}}